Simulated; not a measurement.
{"formula": "Mn3OF5", "space_group": "C2/m", "property": "band gap and magnetic moments under pressure", "method": {"name": "r²SCAN+U (U = 1.7 eV on Mn), from cells of slightly less and more volume with the shape and atoms relaxed, at 0 K", "program": "dft", "known_error": "In our tests of r²SCAN on nine mostly stiff crystals without moments, the gap's dE/d ln V was on average 1.0 eV from the measured one and its dE/dP 7 meV per GPa, though a soft crystal's error per GPa can be many times that, and those tests say nothing of a magnet's slopes."}, "notes": ["The remaining notes are on the crystal's structure and ground state.", "In our tests on five chlorides and bromides, the gap in r²SCAN with a U was up to 1.5 eV too narrow. We have tested no fluoride, whose gap may be several eV too narrow.", "r²SCAN+U can choose the wrong magnetic order, or give one to a crystal that really has none."], "structure": {"cell": {"a": 9.264, "b": 7.018, "c": 7.426, "beta": 111.41}, "sites": [["Mn", "2a", 0, 0, 0], ["Mn", "2c", 0, 0, 0.5], ["Mn", "4i", 0.3406, 0, 0.8225], ["Mn", "4i", 0.3518, 0, 0.3452], ["O", "4i", 0.4358, 0, 0.6188], ["F", "4g", 0, 0.2958, 0], ["F", "4i", 0.1273, 0, 0.3107], ["F", "4i", 0.2508, 0, 0.0551], ["F", "8j", 0.162, 0.1923, 0.6813]], "relaxed_in": "r²SCAN+U (U = 1.7 eV on Mn)", "starting_structure": "a calculated one from the Materials Project"}, "values": {"gap_slope_with_pressure_meV_per_GPa": -39.0, "gap_slope_with_log_volume_eV": 3.82, "least_direct_gap_slope_with_log_volume_eV": 3.56, "log_moment_slope_with_log_volume": 0.08, "hydrostatic_bulk_modulus_GPa": 98.0}, "ground_state": {"method": "r²SCAN+U", "program": "dft", "energy_above_hull_meV_per_atom": 21, "band_gap_eV": 1.25, "magnetic_order": "antiferromagnetic"}, "notes_on_the_results": {"notes": ["With 2% less and more volume (steps of 0.02 in ln V), and the shape and atoms relaxed, in the same magnetic order, the pressure changes by +2.07 and −1.85 GPa, which is a bulk modulus of 98.0 GPa. Each 1% of volume changes a by 0.30%, b by 0.44% and c by 0.36%, and the angles too.", "The r²SCAN+U gap changes by −75 meV when squeezed and by +78 meV when stretched, so dE/d ln V is 3.82 eV and dE/dP is −39.0 meV per GPa.", "The least direct gap changes by −69 meV when squeezed and by +73 meV when stretched, so its dE/d ln V is 3.56 eV and its dE/dP is −36.3 meV per GPa.", "The integral of the spin density's size, which is 1.56 μB per atom, changes by −0.15% when squeezed and by +0.15% when stretched, so d ln m/d ln V is 0.08."]}, "run_times": {"this_property": ["r²SCAN+U relaxation in a fixed cell, 7 runs (36 atoms, 100 k-points, spin-polarised): from 68 s (2 steps) to 2.4 min (5 steps) on 16 vCPUs (AMD EPYC), summing to 12 min.", "r²SCAN+U single point with band energies, 3 runs (36 atoms, 100 k-points, bands at 39 k-points, spin-polarised): 41 to 57 s each on 16 vCPUs (AMD EPYC), summing to 2.4 min.", "Together these used 3.9 vCPU-hours."]}}